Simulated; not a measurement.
{"series": "Permittivity and gap: anatase TiO₂, as a (hkl) film at −3% biaxial strain", "what_changes": "the film's plane", "about": "These values are gathered from the members' own records, and the series may have further members that aren't given here. A pair of members is compared in the methods that have both. The methods disagree on it if two put it in opposite orders, each by more than any stated margin, and it's otherwise too close to tell if one is within that margin. Signs are counted likewise. A percentage is null where the mean size is within the margin. Agreement between methods doesn't show that they're right.", "quantities": [{"quantity": "1000 over the static permittivity normal to the film", "methods_and_checks": ["DFT in VASP at 0 K, in small ordered cells, from structures that the learned potential PET-MAD proposed. Each functional has its own relaxations. A ferroelectric cell's permittivity is that of one frozen domain. So a dopant or strain that makes it more polar can lower it here, and yet raise it at room temperature, by bringing the Curie point nearer. No such permittivity has a check against measurements. Of the checks against measurements that bear on such cells, r²SCAN+rVV10 passed 1 and missed 3, as the members' records say."], "members": [{"member": "(001)", "note": "Its own record lists a doubt.", "r²SCAN+rVV10": 37.5, "PBEsol": 35.5, "LDA": 38.5}, {"member": "(100)", "note": "Its own record lists a doubt.", "r²SCAN+rVV10": 10.4, "PBEsol": 8.2, "LDA": 10.3}, {"member": "(101)", "r²SCAN+rVV10": 15.7, "PBEsol": 14.8, "LDA": 18.1}, {"member": "(112)", "r²SCAN+rVV10": 17.5, "PBEsol": 16.0, "LDA": 18.4}], "agreement": {"margin": 0.5, "all methods": {"on_each_member's_sign": {"agree": 4, "disagree": 0}, "on_each_pair's_order": {"agree": 5, "disagree": 0, "too_close_to_tell": 1}}, "PBEsol against r²SCAN+rVV10": {"on_each_member's_sign": {"agree": 4, "disagree": 0}, "on_each_pair's_order": {"agree": 6, "disagree": 0}, "mean_difference": -1.65, "mean_absolute_difference_as_percent_of_the_mean_size": 8.1, "mean_absolute_difference_in_changes_between_members_as_percent_of_their_mean_size": 5.3}, "LDA against r²SCAN+rVV10": {"on_each_member's_sign": {"agree": 4, "disagree": 0}, "on_each_pair's_order": {"agree": 5, "disagree": 0, "too_close_to_tell": 1}, "mean_difference": 1.05, "mean_absolute_difference_as_percent_of_the_mean_size": 5.4, "mean_absolute_difference_in_changes_between_members_as_percent_of_their_mean_size": 9.1}}}, {"quantity": "1000 over the mean static permittivity", "methods_and_checks": ["DFT in VASP at 0 K, in small ordered cells, from structures that the learned potential PET-MAD proposed. Each functional has its own relaxations. A ferroelectric cell's permittivity is that of one frozen domain. So a dopant or strain that makes it more polar can lower it here, and yet raise it at room temperature, by bringing the Curie point nearer. No such permittivity has a check against measurements. Of the checks against measurements that bear on such cells, r²SCAN+rVV10 passed 1 and missed 3, as the members' records say."], "members": [{"member": "(001)", "note": "Its own record lists a doubt.", "r²SCAN+rVV10": 31.2, "PBEsol": 29.8, "LDA": 32.6}, {"member": "(100)", "note": "Its own record lists a doubt.", "r²SCAN+rVV10": 19.3, "PBEsol": 16.4, "LDA": 19.5}, {"member": "(101)", "r²SCAN+rVV10": 24.4, "PBEsol": 23.1, "LDA": 26.7}, {"member": "(112)", "r²SCAN+rVV10": 23.2, "PBEsol": 21.6, "LDA": 24.4}], "agreement": {"margin": 0.4, "all methods": {"on_each_member's_sign": {"agree": 4, "disagree": 0}, "on_each_pair's_order": {"agree": 6, "disagree": 0}}, "PBEsol against r²SCAN+rVV10": {"on_each_member's_sign": {"agree": 4, "disagree": 0}, "on_each_pair's_order": {"agree": 6, "disagree": 0}, "mean_difference": -1.8, "mean_absolute_difference_as_percent_of_the_mean_size": 7.3, "mean_absolute_difference_in_changes_between_members_as_percent_of_their_mean_size": 13.6}, "LDA against r²SCAN+rVV10": {"on_each_member's_sign": {"agree": 4, "disagree": 0}, "on_each_pair's_order": {"agree": 6, "disagree": 0}, "mean_difference": 1.28, "mean_absolute_difference_as_percent_of_the_mean_size": 5.2, "mean_absolute_difference_in_changes_between_members_as_percent_of_their_mean_size": 17.6}}}, {"quantity": "the permittivity between fields of ±1 MV/cm normal to the film", "methods_and_checks": ["DFT in VASP at 0 K, in small ordered cells, from structures that the learned potential PET-MAD proposed. Each functional has its own relaxations. Of the checks against measurements that bear on such cells, r²SCAN+rVV10 passed none and missed 1, as the members' records say."], "members": [{"member": "(001)", "note": "Its own record lists a doubt.", "r²SCAN+rVV10": 26.6, "PBEsol": 28.2, "LDA": 26.0}, {"member": "(100)", "note": "Its own record lists a doubt.", "r²SCAN+rVV10": 92.1, "PBEsol": 113.0, "LDA": 92.1}, {"member": "(101)", "r²SCAN+rVV10": 63.2, "PBEsol": 66.7, "LDA": 55.0}, {"member": "(112)", "r²SCAN+rVV10": 57.0, "PBEsol": 62.0, "LDA": 54.1}], "agreement": {"margin": 2.8, "all methods": {"on_each_member's_sign": {"agree": 4, "disagree": 0}, "on_each_pair's_order": {"agree": 5, "disagree": 0, "too_close_to_tell": 1}}, "PBEsol against r²SCAN+rVV10": {"on_each_member's_sign": {"agree": 4, "disagree": 0}, "on_each_pair's_order": {"agree": 6, "disagree": 0}, "mean_difference": 7.75, "mean_absolute_difference_as_percent_of_the_mean_size": 13.0, "mean_absolute_difference_in_changes_between_members_as_percent_of_their_mean_size": 29.3}, "LDA against r²SCAN+rVV10": {"on_each_member's_sign": {"agree": 4, "disagree": 0}, "on_each_pair's_order": {"agree": 5, "disagree": 0, "too_close_to_tell": 1}, "mean_difference": -2.93, "mean_absolute_difference_as_percent_of_the_mean_size": 4.9, "mean_absolute_difference_in_changes_between_members_as_percent_of_their_mean_size": 13.3}}}, {"quantity": "the gap, in eV", "methods_and_checks": ["DFT in VASP at 0 K, in small ordered cells, from structures that the learned potential PET-MAD proposed. Each functional has its own relaxations, but for the hybrids and any G₀W₀, which are on the r²SCAN+rVV10 structures. Of the checks against measurements that bear on such cells, HSE06 passed 1 and missed none, as the members' records say."], "members": [{"member": "(001)", "note": "Its own record lists a doubt.", "r²SCAN+rVV10": 2.87, "PBEsol": 2.46, "LDA": 2.45, "HSE06": 4.03, "dielectric-dependent hybrid": 3.85}, {"member": "(100)", "note": "Its own record lists a doubt.", "r²SCAN+rVV10": 2.51, "PBEsol": 2.1, "LDA": 2.06, "HSE06": 3.67, "dielectric-dependent hybrid": 3.48}, {"member": "(101)", "r²SCAN+rVV10": 2.63, "PBEsol": 2.26, "LDA": 2.27, "HSE06": 3.78, "dielectric-dependent hybrid": 3.6, "G₀W₀": 4.01}, {"member": "(112)", "r²SCAN+rVV10": 2.5, "PBEsol": 2.1, "LDA": 2.07, "HSE06": 3.64, "dielectric-dependent hybrid": 3.45}], "agreement": {"margin": 0.02, "all methods": {"on_each_member's_sign": {"agree": 4, "disagree": 0}, "on_each_pair's_order": {"agree": 5, "disagree": 0, "too_close_to_tell": 1}}, "PBEsol against r²SCAN+rVV10": {"on_each_member's_sign": {"agree": 4, "disagree": 0}, "on_each_pair's_order": {"agree": 5, "disagree": 0, "too_close_to_tell": 1}, "mean_difference": -0.397, "mean_absolute_difference_as_percent_of_the_mean_size": 15.1, "mean_absolute_difference_in_changes_between_members_as_percent_of_their_mean_size": 10.6}, "LDA against r²SCAN+rVV10": {"on_each_member's_sign": {"agree": 4, "disagree": 0}, "on_each_pair's_order": {"agree": 5, "disagree": 0, "too_close_to_tell": 1}, "mean_difference": -0.415, "mean_absolute_difference_as_percent_of_the_mean_size": 15.8, "mean_absolute_difference_in_changes_between_members_as_percent_of_their_mean_size": 22.8}, "HSE06 against r²SCAN+rVV10": {"on_each_member's_sign": {"agree": 4, "disagree": 0}, "on_each_pair's_order": {"agree": 5, "disagree": 0, "too_close_to_tell": 1}, "mean_difference": 1.15, "mean_absolute_difference_as_percent_of_the_mean_size": 43.9, "mean_absolute_difference_in_changes_between_members_as_percent_of_their_mean_size": 5.7}, "dielectric-dependent hybrid against r²SCAN+rVV10": {"on_each_member's_sign": {"agree": 4, "disagree": 0}, "on_each_pair's_order": {"agree": 5, "disagree": 0, "too_close_to_tell": 1}, "mean_difference": 0.968, "mean_absolute_difference_as_percent_of_the_mean_size": 36.8, "mean_absolute_difference_in_changes_between_members_as_percent_of_their_mean_size": 7.3}}}]}